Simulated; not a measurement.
{"formula": "SrIn2As2", "space_group": "P6_3/mmc", "property": "relaxed structure and ground state", "method": {"name": "r²SCAN", "program": "dft", "in_general": "The crystal is relaxed with density functional theory in a plane-wave PAW code, using r²SCAN, a meta-GGA functional, with spin. DFT starts from a learned potential's guess (PET-MAD or PET-OMat) where that lies near the starting structure, and from the starting structure too where the guess goes far. A few collinear magnetic orders are tried wherever a moment survives, and the relaxation keeps the starting symmetry unless such an order lowers it. All this is at 0 K, for perfectly ordered crystals, without zero-point energy, spin–orbit coupling, a Hubbard U or long-range dispersion forces."}, "structure": {"cell": {"a": 4.251, "c": 18.219}, "sites": [["Sr", "2a", 0, 0, 0], ["In", "4f", "1/3", "2/3", 0.1733], ["As", "4f", "1/3", "2/3", 0.6089]], "relaxed_in": "r²SCAN", "starting_structure": "a calculated one from the Materials Project", "before_relaxation": {"space_group": "P6_3/mmc", "cell": {"a": 4.259, "c": 18.205}, "sites": [["Sr", "2a", 0, 0, 0], ["In", "4f", "1/3", "2/3", 0.1731], ["As", "4f", "1/3", "2/3", 0.6088]]}}, "values": {"volume_Å3_per_atom": 28.51, "density_g_per_cm3": 5.44, "formation_energy_eV_per_atom": -0.805, "cohesive_energy_eV_per_atom": 3.27, "band_gap_eV": 0.0, "magnetic_order": "none"}, "notes_on_the_results": {"notes": ["Relaxed SrIn₂As₂: space group P6_3/mmc, 10 atoms in the primitive cell, 28.51 Å³ per atom, 5.44 g/cm³", "Neighbours: Sr has 6 As at 3.16 Å [SrAs₆ octahedron, angles 85 to 95°]. In has 3 As at 2.72 Å and 1 In at 2.80 Å [InAs₃, with angles of 103°]. As has 3 In at 2.72 Å and 3 Sr at 3.16 Å. The shortest Sr–In distance is 4.00 Å.", "Formation energy: −0.805 eV per atom, from fcc Sr (space group Fm-3m, ferromagnetic in r²SCAN, unlike the real metal; the moments lower it by about 8 meV per atom), tetragonal In (space group I4/mmm) and black As (space group Cmce, not its usual form).", "Magnetism: no moments survive from a start with parallel spins.", "Band gap (r²SCAN): none, or under 0.05 eV, as the valence and conduction bands touch or nearly do. They are at most 0.04 eV apart, and the search goes no further. The density of states at the Fermi level, averaged over about 0.1 eV, is under 0.02 per eV per atom."]}, "run_times": {"this_calculation": ["r²SCAN single point, 4 runs (10 atoms): from 7 s (128 k-points, light settings) to 28 s (432 k-points) on 4 vCPUs, summing to 66 s.", "r²SCAN relaxation (10 atoms, 162 k-points, 5 steps): 21 s on 4 vCPUs (Intel Xeon 6975P-C).", "r²SCAN single point with band energies, 3 runs (10 atoms, 243 k-points): from 10 s (bands at 3 k-points) to 43 s (bands at 244 k-points) on 4 vCPUs, summing to 68 s.", "Together these used 10 vCPU-minutes."]}}